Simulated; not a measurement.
{"formula": "PbTe", "space_group": "Fm-3m", "property": "the bulk modulus, at the volume where the RPA's energy is least", "method": {"name": "the RPA on the bulk modulus, starting from the crystal as relaxed in r²SCAN+rVV10", "program": "VASP 6.6.1; our DFT code", "by_quantity": ["bulk modulus: RPA"], "in_general": "Exact exchange plus correlation in the random-phase approximation (RPA), on r²SCAN's orbitals, at five volumes, without vibrations. The ground state's own method gives the curve's shape. Against measurements listed by Goldzak et al. (2022) and Levämäki et al. (2014), it missed on average by 2% for seven simple insulators, 4% for ten nonmagnetic transition metals and 7% for five soft metals. r²SCAN missed by 3, 8 and 6%. VASP gives the exchange and correlation energies, or our DFT code for a soft metal, and in a check the other repeats them. Our own scripts choose the cells, combine and extrapolate the runs, and fit the curve.", "caveats": ["The error is judged from the energies' scatter and their changes with the settings, and from the error of the volume, on which a modulus depends steeply. It leaves out the RPA's own error."]}, "notes": ["VASP calculated the energy by the RPA, with exact exchange, on r²SCAN's orbitals, at 28.00, 30.94, 34.20, 37.79 and 41.77 Å³ per atom.", "The error is judged from the energies' scatter and their changes with the settings, and from the error of the volume, on which a modulus depends steeply. It leaves out the RPA's own error. The calculations went as far as 125 k-points."], "structure": {"cell": {"a": 6.492}, "sites": [["Pb", "4a", 0, 0, 0], ["Te", "4b", 0.5, 0.5, 0.5]], "relaxed_in": "r²SCAN+rVV10", "starting_structure": "a measured one from the Crystallography Open Database"}, "values": {"bulk_modulus_by_the_RPA_in_GPa": 46}, "notes_on_the_results": {"notes": ["Bulk modulus by the RPA: 46 ± 3 GPa, at zero pressure and without vibrations. That is at 34.05 Å³ per atom, where its energy is least.", "From the same cells r²SCAN+rVV10 gives 45 GPa, at its own 34.20 Å³ per atom. The two methods' own moduli differ by no more than the error, so this doesn't settle which is the larger.", "At those volumes the RPA's energy lies 220, 48, 0, 52 and 172 meV per atom above the lowest of them, and r²SCAN+rVV10's figures are 224, 51, 0, 45 and 164.", "r²SCAN+rVV10's curve is scaled and tilted to fit the RPA's energies, which scatter about it by 2.1 meV per atom. The symmetry is kept, so nothing here tests whether the crystal is stable."], "on_the_method": {"uncertainty_of_the_calculation": {"bulk modulus": "2.5 GPa"}}}, "run_times": {"this_calculation": ["Our DFT code, r²SCAN+rVV10 relaxation in a fixed cell, 5 runs (2 atoms, 8×8×8 k-mesh, 1 step): 5 to 17 s each on 4 vCPUs (Intel Xeon), summing to 57 s."]}}